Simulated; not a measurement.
{"formula": "ZrCo4Si2", "space_group": "P4_2/mnm", "property": "Bader charges", "method": {"name": "r²SCAN, with Bader's analysis of the density", "program": "our DFT code", "known_error": "In our tests on over 100 crystals, our DFT code's and VASP's mean charges of an element differed by 0.01 e in the median, and by about 0.3 e at most, in perchlorates, where our DFT code's match a calculation with all the electrons."}, "notes": ["A Bader charge is not an oxidation state: in a salt it's usually smaller, and in an alloy it also counts how the atoms share the space.", "Our own script averages the atoms' charges, and gives any maximum of the density on a bond between two like atoms of a non-metal or metalloid to those atoms.", "Electrons between the atoms, as in an electride, count as an atom's unless the density has a maximum there.", "The remaining notes are on the crystal's structure and ground state.", "r²SCAN puts the magnetic metals Cr, Fe and Co too low in energy beside many of their compounds, so one that has been made can seem unstable, most of all where that element is among its competing phases.", "r²SCAN can give a metal moments that are too large, or that the real one lacks, and can choose the wrong order."], "values": {"mean_charges_e": {"Zr": 1.65, "Co": -0.24, "Si": -0.35}, "mean_basin_volumes_Å3": {"Zr": 13.3, "Co": 11.8, "Si": 14.0}}, "structure": {"cell": {"a": 6.867, "c": 3.751}, "sites": [["Zr", "2a", 0, 0, 0], ["Co", "8i", 0.1515, 0.5919, 0], ["Si", "4f", 0.2848, 0.2848, 0]], "relaxed_in": "r²SCAN", "starting_structure": "a calculated one from the Alexandria database"}, "ground_state": {"method": "r²SCAN", "program": "our DFT code", "energy_above_hull_meV_per_atom": 54, "magnetic_order": "ferromagnetic"}, "run_times": {"this_property": ["Our DFT code, r²SCAN single point with Bader charges (14 atoms, 512 k-points, spin-polarised): 33 s on 16 vCPUs (AMD EPYC)."]}}